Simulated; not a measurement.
{"formula": "Sr2CuO2Cl2", "space_group": "I4/mmm", "property": "the electronic and static permittivities, Born charges and optical vibrations at Γ", "method": {"name": "the dielectric response, starting from the crystal as relaxed in HSEsol", "program": "our DFT code", "run_in": "HSEsol", "as_run": ["Our DFT code calculated the response to a field and the vibrations at Γ by perturbation theory in HSEsol, for the relaxed crystal, in its magnetic order and averaged over that order's domains. The force constants come from a coarser k-mesh than usual, on which soft polar vibrations come out too soft."], "by_quantity": ["birefringence: HSEsol, of the electrons alone, at long wavelengths; in size", "refractive index: HSEsol, of the electrons alone, at long wavelengths"], "in_general": "Perturbation theory gives the electronic permittivity and, except in most magnets, the Born charges. Where it can't take the ground state's functional, another stands in. Harmonic vibrations give the ions' part. Against measurements, r²SCAN's electronic permittivity was typically 5% off (HSE06's 2%), at worst 31% high or 66% low, and the top frequency 3%. Across 120 crystals, r²SCAN's static permittivity was typically 4% off below 20, and 21% above. Our DFT code gives the electrons' response and force constants. A repeat uses VASP. Our own scripts take slopes where runs give only forces or Berry phases, impose symmetry and sum rules, find the modes, and apply Gonze and Lee's formulas."}, "notes": ["Our DFT code calculated the response to a field and the vibrations at Γ by perturbation theory in HSEsol, for the relaxed crystal, in its magnetic order and averaged over that order's domains. The force constants come from a coarser k-mesh than usual, on which soft polar vibrations come out too soft."], "values": {"electronic_permittivity": 3.86, "static_permittivity": 9.6, "refractive_index": 1.966, "birefringence": 0.144, "lowest_optical_vibration_at_Γ_in_cm⁻¹": 99, "highest_vibration_at_Γ_without_the_longitudinal_shift_in_cm⁻¹": 537, "highest_vibration_at_Γ_with_the_longitudinal_shift_in_cm⁻¹": 590}, "structure": {"cell": {"a": 3.923, "c": 15.528}, "sites": [["Sr", "4e", 0, 0, 0.3933], ["Cu", "2a", 0, 0, 0], ["O", "4c", 0, 0.5, 0], ["Cl", "4e", 0, 0, 0.1825]], "relaxed_in": "HSEsol", "starting_structure": "a measured one from the Crystallography Open Database"}, "notes_on_the_results": {"notes": ["Electronic permittivity ε∞, with the ions held: 4.05 in the plane of a and b and 3.49 along c, with a mean of 3.86. Well below the gap and above the vibrations, the mean gives a refractive index of 1.966, and the birefringence is 0.144, with the lower index for a field along c.", "Born charges in e, as means over directions: Sr +2.47, Cu +2.02 (principal values +1.16, +2.44 and +2.44), O −2.19 (principal values −2.95, −1.96 and −1.67), Cl −1.28.", "Static permittivity, with the ions free and the cell held: 9.33 in the plane of a and b and 10.3 along c, with a mean of 9.64. Of the 5.77 that the ions add to the mean, 1.90 comes from the vibration at 140 cm⁻¹ (kinetic energy 65% Cl and 34% Sr), 1.74 from that at 176 cm⁻¹ (48% Sr, 30% Cu and 15% Cl) and 1.01 from that at 350 cm⁻¹ (84% O and 15% Cu). The lowest vibration that adds 0.1 or more is at 140 cm⁻¹ (64% Cl and 27% Cu), and adds 0.37. The polar vibrations' mean frequency, weighted by what each adds and taken over inverse squares, is 177 cm⁻¹.", "Optical vibrations at Γ, without the longitudinal shift, in cm⁻¹: 99 (×2), 140* (×2), 140*, 153*, 164, 176* (×2), 180 (×2), 227, 255, 350* (×2), 382*, 537* (×2). Those marked * are infrared-active. The lowest one's kinetic energy is 81% Sr and 19% Cl, and the highest one's 90% O. With the field that a long polar wave brings, the highest frequency in any direction is 590 cm⁻¹."]}, "run_times": {"this_calculation": ["Our DFT code, HSEsol DFPT Γ-point phonons with their ground state (14 atoms, 3×3×3 k-mesh, spin-polarised): 14 min on 32 vCPUs (AMD EPYC).", "Our DFT code, HSEsol single point (14 atoms, 36 k-points, spin-polarised): 85 s on 16 vCPUs (AMD EPYC).", "Our DFT code, HSEsol DFPT permittivity and Born charges with their ground state (14 atoms, 36 k-points, spin-polarised): 9.5 min on 32 vCPUs (Intel Xeon).", "Together these used 13 vCPU-hours."]}}